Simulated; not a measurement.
{"formula": "ScCrV2O6", "space_group": "P1", "property": "dielectric response", "method": {"name": "r²SCAN+U (U = 1 eV on Cr and 1 eV on V) finite displacements for the vibrations and the Born charges, by forces and Berry phases, and HSE06 perturbation theory for the electronic permittivity, at 0 K, in its magnetic order", "program": "dft", "known_error": "In our tests of this method on magnetic insulators in which HSE06 gave a value, most of them with a U, the electronic permittivity was typically 5% from the measured one (12 crystals, whose mean errors reached 10%), and the static one typically 7% (15, many measured at room temperature, whose mean errors reached 21%)."}, "notes": ["Perturbation theory here doesn't take r²SCAN with spin, so the electronic permittivity is HSE06's, on the same structure.", "The indices and the reflectance, at normal incidence, hold well below the gap and above the vibrations, and the polarisability is by Clausius and Mossotti's relation. A single permittivity is a mean over directions, and the single index and the reflectance follow from the mean electronic permittivity. The principal indices are listed lowest first, and the birefringence is their spread.", "Tensors have x along a and y in the plane of a and b, and a Born tensor is that of the atom at its site's listed position, with a row for each direction of the field. An element's sites are numbered in the structure's order.", "The listed frequencies are harmonic, at Γ and transverse, with each degenerate set given once. Stability away from Γ wasn't calculated.", "The static permittivity is for a cell that keeps its shape, so it leaves out any part from a piezoelectric strain.", "The remaining notes are on the crystal's structure and ground state.", "In our tests on oxides, the gap in r²SCAN with a U missed measured ones by 0.5 eV on average, and was about as often too wide as too narrow.", "r²SCAN+U can choose the wrong magnetic order, or give one to a crystal that really has none.", "With a U, an order of the d orbitals can distort a crystal far more than it really does."], "caution": "Some of these results are doubtful; see the notes after them.", "values": {"static_permittivity": 14.8, "electronic_permittivity": 5.04, "ionic_permittivity": 9.77, "refractive_index": 2.25, "principal_refractive_indices": [2.216, 2.235, 2.285], "birefringence": 0.068, "reflectance_below_the_gap": 0.147, "electronic_polarisability_Å3_per_formula_unit": 14.3, "static_permittivity_tensor": [[15.9, -1.4, 0.1], [-1.4, 14.1, 0.3], [0.1, 0.3, 14.5]], "electronic_permittivity_tensor": [[5.15, -0.09, 0.06], [-0.09, 5.05, -0.04], [0.06, -0.04, 4.93]], "born_charges_e": [{"site": "Sc", "mean": 4.21, "tensor": [[4.32, -0.03, 0.01], [-0.12, 4.23, 0.13], [-0.09, -0.02, 4.08]]}, {"site": "Cr", "mean": 3.27, "tensor": [[3.34, 0.09, -0.19], [0.12, 3.36, -0.12], [-0.01, -0.03, 3.1]]}, {"site": "V1", "mean": 3.6, "tensor": [[3.54, 0.04, 0.12], [-0.64, 3.37, -0.27], [-0.12, -0.57, 3.89]]}, {"site": "V2", "mean": 3.5, "tensor": [[4.05, -0.76, 0.17], [-0.21, 3.48, 0.46], [0.31, 0.45, 2.96]]}, {"site": "O1", "mean": -2.44, "tensor": [[-2.89, 0, -0.2], [0.11, -2.22, -0.8], [-0.06, -0.67, -2.2]]}, {"site": "O2", "mean": -2.45, "tensor": [[-2.43, -0.01, -0.57], [-0.33, -2.49, 0.24], [-0.98, 0.51, -2.42]]}, {"site": "O3", "mean": -2.35, "tensor": [[-2.08, 0.04, -0.6], [0.12, -2.73, 0.63], [-0.6, 0.73, -2.24]]}, {"site": "O4", "mean": -2.51, "tensor": [[-2.84, 0.23, -0.1], [0.22, -2.3, -0.7], [-0.1, -0.89, -2.4]]}, {"site": "O5", "mean": -2.35, "tensor": [[-2.32, 0.34, 0.53], [0.44, -2.36, 0.28], [0.73, 0.27, -2.37]]}, {"site": "O6", "mean": -2.48, "tensor": [[-2.69, 0.06, 0.85], [0.28, -2.36, 0.15], [0.92, 0.22, -2.38]]}], "infrared_active_frequencies_cm-1": [218, 253, 262, 270, 280, 293, 300, 311, 342, 354, 360, 378, 388, 400, 413, 441, 453, 469, 479, 487, 503, 535, 558, 567, 573, 614, 661], "permittivity_that_each_adds": [0.25, 0.15, 0.22, 0.62, 0.23, 0.11, 0.01, 0.25, 1.2, 0.97, 0.12, 0.1, 0.35, 0.03, 0.12, 0.4, 1.04, 0.74, 1.16, 1.04, 0.28, 0.01, 0.29, 0.06, 0.01, 0.02, 0.01], "other_optical_frequencies_cm-1": [], "highest_polar_longitudinal_frequency_cm-1": 756}, "structure": {"cell": {"a": 5.076, "b": 5.089, "c": 5.47, "alpha": 90.7, "beta": 117.23, "gamma": 119.34}, "sites": [["Sc", "1a", 0, 0, 0], ["Cr", "1a", 0.9767, 0.4901, 0.4682], ["V", "1a", 0.5745, 0.2934, 0.8683], ["V", "1a", 0.5851, 0.7991, 0.3888], ["O", "1a", 0.0801, 0.891, 0.6669], ["O", "1a", 0.0946, 0.6878, 0.1859], ["O", "1a", 0.4634, 0.575, 0.6787], ["O", "1a", 0.4947, 0.4118, 0.1834], ["O", "1a", 0.7668, 0.0966, 0.1741], ["O", "1a", 0.7726, 0.1966, 0.6693]], "relaxed_in": "r²SCAN+U (U = 1 eV on Cr and 1 eV on V)", "starting_structure": "a calculated one from the Alexandria database"}, "ground_state": {"method": "r²SCAN+U", "program": "dft", "energy_above_hull_meV_per_atom": 34, "magnetic_order": "antiferromagnetic"}, "notes_on_the_results": {"notes": ["Of the 9.77 that the ions add to the mean permittivity, 1.20 comes from the vibration at 342 cm⁻¹ (kinetic energy 63% O and 26% V), 1.16 from that at 479 cm⁻¹ (84% O) and 1.04 from that at 453 cm⁻¹ (82% O). The lowest vibration that adds 0.1 or more is at 218 cm⁻¹ (43% V, 36% Sc and 16% Cr), and adds 0.25. The polar vibrations' mean frequency, weighted by what each adds and taken over inverse squares, is 370 cm⁻¹.", "The lowest optical vibration's kinetic energy is 43% V, 36% Sc and 16% Cr, and the highest one's 100% O.", "Where the gap without exact exchange is narrow or closed, as it is here, HSE06's electronic permittivity can be far off.", "For comparison, the crystal was relaxed again and calculated wholly in PBEsol, with a U of 2.8 eV on Cr and 2.4 eV on V. Its volume there is 1.0% smaller. Its gap on the k-mesh is then 1.33 eV. That gives a mean electronic permittivity of 6.68 and a static one of 16.6, with the lowest vibration at 215 cm⁻¹. That relaxation, and any run in PBEsol with phonons or Berry phases, count in this record's times, but not in its values.", "The remaining notes are on the crystal's structure and ground state.", "The crystal's relaxation began in space group R3 with 10 atoms in the primitive cell, and didn't keep that symmetry.", "Against the structure on which the magnetic orders were first compared, the lowest one's relaxation strains the crystal by up to 1.2% and shifts atoms by up to 0.06 Å."]}, "run_times": {"this_property": ["r²SCAN+U finite-difference Γ-point phonons with their ground state (20 atoms, 108 k-points, spin-polarised): 31 min on 16 vCPUs (AMD EPYC).", "r²SCAN+U single point with Berry-phase polarisation, 61 runs (20 atoms, 280 k-points, spin-polarised): 39 s to 4.5 min each on 16 vCPUs, summing to 1.7 h.", "HSE06 single point (20 atoms, 48 k-points, spin-polarised): 46 min on 16 vCPUs (Intel Xeon).", "HSE06 DFPT permittivity and Born charges with their ground state (20 atoms, 48 k-points, further k-points of its own for the field's response, spin-polarised): 14 min on 32 vCPUs (AMD EPYC).", "PBEsol+U single point, 4 runs (20 atoms, spin-polarised): from 14 s (24 k-points, light settings) to 38 s (60 k-points) on 4 vCPUs (AMD EPYC), summing to 98 s.", "PBEsol+U single point (20 atoms, 210 k-points, spin-polarised): 30 s on 16 vCPUs (AMD EPYC).", "PBEsol+U search for the lowest filling of the orbitals, 2 runs (20 atoms, 18 k-points, spin-polarised, light settings): 12 to 82 s each on 4 vCPUs (AMD EPYC).", "PBEsol+U relaxation (20 atoms, 60 k-points, spin-polarised, 7 steps): 25 s on 16 vCPUs (AMD EPYC).", "PBEsol+U single point with band energies, 2 runs (20 atoms, 210 k-points, spin-polarised): 22 s (bands at 44 k-points) and 56 s (bands at 133 k-points) on 16 vCPUs (AMD EPYC).", "PBEsol+U DFPT Γ-point phonons, permittivity and Born charges with their ground state (20 atoms, 108 k-points, 144-point k-mesh for the field's response in a reduced basis, spin-polarised): 1.8 h on 16 vCPUs (AMD EPYC).", "Together these used 85 vCPU-hours."]}}